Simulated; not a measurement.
{"formula": "CaInAl", "space_group": "P-6m2", "property": "Bader charges", "method": {"name": "r²SCAN, with Bader's analysis of the density", "program": "our DFT code", "known_error": "In our tests on over 100 crystals, our DFT code's and VASP's mean charges of an element differed by 0.01 e in the median, and by about 0.3 e at most, in perchlorates, where our DFT code's match a calculation with all the electrons."}, "notes": ["A Bader charge is not an oxidation state: in a salt it's usually smaller, and in an alloy it also counts how the atoms share the space.", "Our own script averages the atoms' charges, and gives any maximum of the density on a bond between two like atoms of a non-metal or metalloid to those atoms.", "Electrons between the atoms, as in an electride, count as an atom's unless the density has a maximum there."], "structure": {"cell": {"a": 4.746, "c": 3.803}, "sites": [["Ca", "1a", 0, 0, 0], ["In", "1d", "1/3", "2/3", 0.5], ["Al", "1f", "2/3", "1/3", 0.5]], "relaxed_in": "r²SCAN", "starting_structure": "a calculated one from the Alexandria database"}, "values": {"mean_charges_e": {"Ca": 1.32, "In": -1.42, "Al": 0.1}, "mean_basin_volumes_Å3": {"Ca": 14.9, "In": 36.1, "Al": 23.1}}, "ground_state": {"method": "r²SCAN", "program": "our DFT code", "energy_above_hull_meV_per_atom": 89, "magnetic_order": "none"}, "run_times": {"this_property": ["Our DFT code, r²SCAN single point with Bader charges (3 atoms, 3,332 k-points): 15 s on 4 vCPUs (Intel Xeon)."]}}